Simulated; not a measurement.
{"material": "amorphous Si₇₅Sr₂₅ oxide", "family": "silicate, aluminate and oxynitride glasses", "design": {"Al": 0, "Mg": 0, "Sr": 25, "La": 0, "Y": 0, "Sc": 0, "Ta": 0, "Ti": 0, "nitrogen": 0}, "nominal_atomic_percent": {"Si": 27.27, "Sr": 9.09, "O": 63.64}, "method": "A learned potential (a NEP fitted to r²SCAN) cooled 16 melts of about 400 atoms from 3950 K at 7 K/ps in LAMMPS. Anions were kept from pairing in the melts, and any percentage of N in the name is of the anions. The densities and neighbours are the potential's, at 300 K, over the 16 that stayed amorphous. The mean coordination counts the anions around a cation, which lie within 2.1 Å of Si and 3.3 Å of Sr. The neighbours are counted in the same way. The rest are means over small cells, which the potential quenched faster. r²SCAN in the DFT code relaxed the atoms without spin, in a cell whose volume the potential had set, and HSE06 was run on the result. A gap lies between a cell's highest filled and lowest empty levels at Γ, so tail and defect states count. The formation energy is from the elements' crystals and O₂ and N₂ molecules, with no correction. The quench is many orders of magnitude faster than any real melt's, and the glass has no hydrogen or pores, so a deposited film may be denser or lighter. This composition may crystallise or unmix when it is really melted.", "check_against_measurements": {"summary": "This method's density was compared with 56 measurements on bulk silicate, aluminate and oxynitride glasses, of which 23 were new after the potential's last refit. It was 4% low on average and 11% low at worst, in the only glass with Ta, and a change between two glasses was off by 3.7% (root mean square). Only one glass had Ti, and every one with nitrogen also had Mg, Sr, Sc, Y or La. The number density is the same quantity over the known mean mass, so it has the same errors. No deposited film was compared, and nor was any gap, formation energy or coordination number.", "properties": {"density": {"bar": "met", "least_change_taken_as_resolved": "8%"}, "number density": {"bar": "met", "least_change_taken_as_resolved": "8%"}}}, "density_g_per_cm3": {"mean": 2.835, "standard_error": 0.011}, "atoms_per_nm3": {"mean": 66.168, "standard_error": 0.248}, "mean_coordination": {"mean": 4.656, "standard_error": 0.01}, "formation_energy_ev_per_atom": {"mean": -3.024, "standard_error": 0.006}, "r2scan_gap_ev": {"mean": 4.309, "standard_error": 0.073}, "hse06_gap_ev": {"mean": 5.372, "standard_error": 0.073}, "each_glass_density_g_per_cm3": [2.871, 2.862, 2.785, 2.835, 2.857, 2.82, 2.856, 2.858, 2.704, 2.877, 2.869, 2.803, 2.867, 2.854, 2.801, 2.843], "neighbours": {"Si": {"O": {"number": 4.006, "distance_angstrom": 1.631}}, "Sr": {"O": {"number": 6.608, "distance_angstrom": 2.674}}}, "small_cells": {"asked": 6, "relaxed": 6, "with_hse06": 6, "whose_relaxation_ended_early": 0, "with_crystalline_order": 0}, "run_times": ["a learned potential's quench at 7 K/ps in LAMMPS, 4 melts to a run, 4 runs (399 to 401 atoms): 3,678 to 4,026 s each on 4 vCPUs (AMD EPYC).", "a learned potential's quench of 6 small cells in LAMMPS (80 atoms): 277 s on 4 vCPUs (AMD EPYC).", "r²SCAN relaxation, 6 runs (80 to 82 atoms): 20 to 71 s each on 16 vCPUs (AMD EPYC, Intel Xeon).", "r²SCAN single point, 6 runs (80 to 82 atoms): 4 to 12 s each on 16 vCPUs (AMD EPYC).", "HSE06 single point, 6 runs (80 to 82 atoms): 11 to 41 s each on 16 vCPUs (AMD EPYC, Intel Xeon)."]}